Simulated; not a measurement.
{"formula": "Y2WRu5B2", "space_group": "P4/mbm", "property": "orbital make-up of the electronic states", "method": {"name": "r²SCAN, with Löwdin's projections of the states", "program": "our DFT code", "known_error": "In our tests on 61 crystals, our DFT code and VASP agreed within 0.05 eV on a centre and 1 point on a share nine times in ten, but another choice of orbitals often changes a share by 10 to 60% of itself, and typically moves a centre by 0.1 eV, or by 0.3 for an early metal's d and 0.7 for a metal's p."}, "notes": ["Our DFT code projects the states on free atoms' orbitals, made orthogonal by Löwdin's method, and our own script averages over energy, so counts and shares are approximate.", "A shell's centre is the mean energy of the middle 80% of its filled states, over all its element's atoms, and its marks are the means around their 10% and 90% points. Its count includes its share of the bonds, so a formally empty shell has one too.", "Energies are from the Fermi level, and states are counted down to −12 eV, or −17 for Y 4d, W 5d and B 2p. A shell may have gaps between its marks, so its centre is a mean and needn't be a level. Weight in a distant band can pull a mark far out, and the centre too.", "Densities of states are of both spins, and are converged to about 5%, except beside narrow peaks and in dips. Those at the Fermi level are averaged over about 0.1 eV, so beside a steep edge they take in its tail.", "The rest of the states lies in shells that aren't named, such as most elements' outer s, or in no orbital, as between the atoms. Most metals' empty p shells aren't projected on, so their neighbours' counts and shares take in part of that weight.", "The d shell of Y is wide enough to take in part of the neighbours' states, so its weight in the filled states and at the Fermi level can be too high.", "These states are calculated without spin–orbit coupling, which would split W 5d."], "structure": {"cell": {"a": 9.588, "c": 3.089}, "sites": [["Y", "4g", 0.1753, 0.6753, 0], ["W", "2a", 0, 0, 0], ["Ru", "2c", 0, 0.5, 0.5], ["Ru", "8j", 0.0695, 0.2154, 0.5], ["B", "4g", 0.3801, 0.8801, 0]], "relaxed_in": "r²SCAN", "starting_structure": "a calculated one from the Alexandria database"}, "values": {"filled_shells": {"Y 4d": {"electrons_per_atom": 2.1, "centre_eV": -2.55, "lower_mark_eV": -5.7, "upper_mark_eV": -0.6}, "W 5d": {"electrons_per_atom": 4.6, "centre_eV": -3.08, "lower_mark_eV": -4.7, "upper_mark_eV": -1.1}, "Ru 4d": {"electrons_per_atom": 7.3, "centre_eV": -2.42, "lower_mark_eV": -4.8, "upper_mark_eV": -0.6}, "B 2p": {"electrons_per_atom": 2.4, "centre_eV": -3.63, "lower_mark_eV": -5.5, "upper_mark_eV": -1.1}}, "states_at_the_fermi_level_per_eV_per_atom": 0.52, "mean_states_per_eV_per_atom_in_ranges_from_the_fermi_level": {"−1.5 to 0 eV": 1.07, "−0.3 to 0 eV": 0.64, "0 to 0.3 eV": 0.38, "0 to 1.5 eV": 0.34}, "shares_at_the_fermi_level_percent": {"Ru 4d": 56, "Y 4d": 12, "B 2p": 9, "W 5d": 8, "the rest": 15}, "states_at_the_fermi_level_per_eV_per_atom_of_its_element": {"Y 4d": 0.3, "W 5d": 0.44, "Ru 4d": 0.59, "B 2p": 0.24}}, "ground_state": {"method": "r²SCAN", "program": "our DFT code", "energy_above_hull_meV_per_atom": 0, "magnetic_order": "none"}, "notes_on_the_results": {"notes": ["Within 1.5 eV of the Fermi level the density of states, per eV and atom and averaged over about 0.1 eV, is highest (1.58) at −1.45 eV. It stays above half of that from −1.93 to −0.43 eV, which reaches beyond those 1.5 eV. Within 1.5 eV of the Fermi level it is lowest (0.15) at +0.45 eV."]}, "run_times": {"this_property": ["Our DFT code, r²SCAN single point with density of states (20 atoms, 192 k-points, 1,029-point k-mesh for the density of states): 28 s on 16 vCPUs (AMD EPYC)."]}}